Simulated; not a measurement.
{"formula": "Y6ReO12", "space_group": "R-3", "property": "refractive index and optical absorption", "method": {"name": "r²SCAN by independent particles, moved to HSE06's gap, without excitons, local fields, phonons or spin–orbit coupling", "program": "dft", "known_error": "We have no test on magnets, and in our tests on 54 other crystals with direct gaps over 1.2 eV, it missed the refractive index measured below the gap by 3% on average."}, "notes": ["Spin–orbit coupling, which is left out, may change the gap and this spectrum.", "The onsets share the error of HSE06's gap. In our one test on a magnet of a 4d or 5d metal HSE06's gap was about 2 eV wider than the measured one, and in 44 magnetic insulators of 3d metals it missed by 0.7 eV on average.", "Coordinates of k are in the reciprocal axes of the conventional cell.", "The remaining notes are on the crystal's structure and ground state.", "The magnetic orders were compared without spin–orbit coupling, which is strong on Re, and can change which is lowest.", "r²SCAN can choose the wrong magnetic order, or give one to a crystal that really has none."], "caution": "Some of these results are doubtful; see the notes after them.", "structure": {"cell": {"a": 9.765, "c": 9.3}, "sites": [["Y", "18f", 0.0422, 0.2542, 0.6446], ["Re", "3a", 0, 0, 0], ["O", "18f", 0.0322, 0.2237, 0.4004], ["O", "18f", 0.0387, 0.1842, 0.89]], "relaxed_in": "r²SCAN", "starting_structure": "a calculated one from the Open Quantum Materials Database"}, "values": {"refractive_index_at_long_wavelengths": 2.06, "electronic_permittivity": 4.25, "refractive_index_at_589_nm": 2.08, "refractive_index_at_589_nm_by_polarisation": {"across c": 2.09, "along c": 2.06}, "birefringence_at_long_wavelengths": 0.044, "birefringence_at_589_nm": 0.024, "abbe_number": null, "onset_of_direct_absorption_at_1_per_μm_eV": 1.79, "onset_above_band_gap_eV": 0.13, "onset_of_direct_absorption_at_10_per_μm_eV": 4.09, "direct_absorption_at_589_nm_per_μm": 0, "efficiency_of_an_ideal_solar_cell_0.5_μm_thick_by_direct_absorption_percent": 7.2}, "ground_state": {"method": "r²SCAN", "program": "dft", "energy_above_hull_meV_per_atom": 0, "magnetic_order": "ferromagnetic", "kind_of_order_is_decided_in_this_method": false}, "notes_on_the_results": {"notes": ["Every transition is moved up by 1.19 eV, which makes the least direct gap 1.66 eV, as in HSE06. That is also its band gap.", "The transition across r²SCAN's least direct gap, at the zone-boundary point k = (0.5, 0, 0.5), is forbidden or nearly so: its Kane energy 2|p|²/m is under 0.01 eV. The first transition at that point whose mean Kane energy is 1 eV or more lies 2.89 eV higher.", "The polarisations' onsets lie close together: their spread, from where one reaches 1 per μm to where all do, is 0.01 eV.", "Up to 9 eV, the mean ε₂, smoothed by 0.1 eV, has peaks of 0.32 at 1.9 eV and 3.5 at 4.7 eV.", "The mean index rises by 0.0536 from 656 to 486 nm, for an Abbe number of 20.2, which doesn't count, since the crystal absorbs at or near those wavelengths.", "Sunlight (AM1.5G) offers 23.8 mA/cm² above the band gap of 1.66 eV, of which a film 500 nm thick on a mirror, with no reflection at its front, absorbs 5.9. With only the radiative loss of a perfect absorber with that gap, a film's efficiency would be 7.2%. That is as uncertain as the absorption near the edge.", "The shift exceeds the gap that it corrects, so the strength of the absorption near the edge is uncertain. Where that absorption is strong, the index is uncertain too, even at long wavelengths. In a magnet one shift for all transitions is crude, and those within an ion's own shell, which colour many such crystals, are missing. If p, d or f levels of Re form a band edge, spin–orbit coupling mixes them, which can brighten a weak or forbidden transition, though not one that parity forbids.", "HSE06 can hold up moments and open a false gap in a compound of a 4d or 5d metal that is really a metal, as many ruthenates and molybdates are.", "The remaining notes are on the crystal's structure and ground state.", "The magnetic order is undecided, since the lowest states are too close to rank with confidence.", "Without a U, the gap in r²SCAN of a compound with moments on an open d shell can be several times too narrow."]}, "run_times": {"this_property": ["HSE06 single point with band energies (19 atoms, 54 k-points, bands at 2 k-points, spin-polarised): 50 s on 16 vCPUs (AMD EPYC).", "r²SCAN single point with independent-particle optics (19 atoms, 160 k-points, 168 bands, k·p interpolation between the k-points, spin-polarised): 37 s on 16 vCPUs (AMD EPYC).", "r²SCAN single point with independent-particle optics (19 atoms, 160 k-points, 1 k-point for the optics, 58 empty bands, spin-polarised): 15 s on 16 vCPUs (AMD EPYC).", "Together these used 27 vCPU-minutes."]}}